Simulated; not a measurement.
{"formula": "CsMgCl3·6H2O", "space_group": "C2/c", "property": "band gap under pressure", "method": {"name": "r²SCAN, from cells of slightly less and more volume with the shape and atoms relaxed, at 0 K", "program": "dft", "known_error": "In our tests of r²SCAN on nine mostly stiff crystals without moments, the gap's dE/d ln V was on average 1.0 eV from the measured one and its dE/dP 7 meV per GPa, though a soft crystal's error per GPa can be many times that."}, "notes": ["The remaining notes are on the crystal's structure and ground state.", "The gap in r²SCAN is typically 20 to 30% too narrow, by our tests."], "structure": {"cell": {"a": 9.462, "b": 9.666, "c": 13.523, "beta": 90.35}, "sites": [["Cs", "4e", 0, 0.4818, 0.25], ["Mg", "4a", 0, 0, 0], ["O", "8f", 0.0842, 0.1887, 0.9623], ["O", "8f", 0.0971, 0.0107, 0.137], ["O", "8f", 0.1805, 0.093, 0.4441], ["H", "8f", 0.0519, 0.2814, 0.9793], ["H", "8f", 0.1244, 0.0708, 0.6748], ["H", "8f", 0.1404, 0.1997, 0.9027], ["H", "8f", 0.146, 0.0891, 0.1669], ["H", "8f", 0.1962, 0.1426, 0.3825], ["H", "8f", 0.2262, 0.4295, 0.5298], ["Cl", "4b", 0, 0.5, 0], ["Cl", "8f", 0.2331, 0.2487, 0.7547]], "relaxed_in": "r²SCAN", "starting_structure": "a measured one from the Crystallography Open Database"}, "values": {"gap_slope_with_pressure_meV_per_GPa": 157, "gap_slope_with_log_volume_eV": -2.84, "least_direct_gap_slope_with_log_volume_eV": -2.84, "hydrostatic_bulk_modulus_GPa": 18.1}, "ground_state": {"method": "r²SCAN", "program": "dft", "energy_above_hull_meV_per_atom": 0, "band_gap_eV": 5.57, "magnetic_order": "none"}, "notes_on_the_results": {"notes": ["With 2% less and more volume (steps of 0.02 in ln V), and the shape and atoms relaxed, the pressure changes by +0.38 and −0.34 GPa, which is a bulk modulus of 18.1 GPa. Each 1% of volume changes a by 0.43%, b by 0.24% and c by 0.33%, and the angles too.", "The r²SCAN gap changes by +55 meV when squeezed and by −58 meV when stretched, so dE/d ln V is −2.84 eV and dE/dP is 156.6 meV per GPa.", "The gap stays direct, so the least direct gap has nearly the same slope.", "The remaining notes are on the crystal's structure and ground state.", "The crystal's relaxation began in space group P1 with 46 atoms in the primitive cell, and ended within 0.03 Å of the higher symmetry of space group C2/c."]}, "run_times": {"this_property": ["r²SCAN relaxation in a fixed cell, 9 runs (46 atoms, 64 k-points): from 28 s (1 step) to 91 s (5 steps) on 16 vCPUs (AMD EPYC), summing to 9.1 min.", "r²SCAN single point with band energies, 3 runs (46 atoms, 16 k-points, bands at 49 k-points): 27 to 29 s each on 16 vCPUs (AMD EPYC), summing to 84 s.", "Together these used 2.8 vCPU-hours."]}}